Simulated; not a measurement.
{"series": "The resistivity of H in place of an atom in conductors for wiring (those whose own defects typically add over 60 µΩ·cm per at.%)", "what_changes": "the conductor, and the site in a compound", "about": "These values are gathered from the members' own records, and the series may have further members that aren't given here. A pair of members is compared in the methods that have both. The methods disagree on it if two put it in opposite orders, each by more than any stated margin, and it's otherwise too close to tell if one is within that margin. Signs are counted likewise. A percentage is null where the mean size is within the margin. Agreement between methods doesn't show that they're right.", "quantities": [{"quantity": "the added resistivity in the dilute limit, in µΩ·cm per at.%, as a mean over directions", "methods_and_checks": ["The cold residual resistivity of a lone relaxed defect, by plane-wave PAW DFT, with no spin–orbit coupling. This method passed its lab check on elemental metals. The main method differed from the measured residual resistivities of 67 solutes and vacancies, in 12 elemental metals, by 30% on average, where our limit for passing is 35%. The 6 vacancies were off by a factor of 1.6 on average (5 too high), and the 12 solutes in cobalt by a factor of 1.6 on average (11 too low). The worst was a magnetic solute, too low by a factor of 4.9 in r²SCAN, but within a quarter in three other functionals. The main method differed from 6 less certain values, among them Ru's only two, by a factor of 2.3 on average. We found no measurement for Rh, Ir or a compound."], "members": [{"member": "CoSi: H bound to a vacancy on the Co site", "note": "Its final runs have a smearing of 0.03 eV, in place of our usual 0.1, unless this note says otherwise. Defects add very much in this crystal, as they do in semimetals. The value is only the slope at vanishing concentration, with the pure, cold crystal's Fermi level. A whole at.% would shift and blur the bands, and may add far less, as it may at room temperature. The small cell's value is 56% higher, so the large one's may not have converged. In r²SCAN, PBEsol, RPBE and LAK the program warns that the defect's disturbance fills the supercell.", "r²SCAN": 350.0, "PBEsol": 311.0, "RPBE": 305.0, "LAK": 396.0}, {"member": "CoSi: H bound to a vacancy on the Si site", "note": "Its final runs have a smearing of 0.03 eV, in place of our usual 0.1, unless this note says otherwise. Defects add very much in this crystal, as they do in semimetals. The value is only the slope at vanishing concentration, with the pure, cold crystal's Fermi level. A whole at.% would shift and blur the bands, and may add far less, as it may at room temperature. The small cell's value is 31% higher, so the large one's may not have converged. It has a moment only in r²SCAN, and r²SCAN tends to overstate metals' moments.", "r²SCAN": 504.0, "PBEsol": 875.0, "RPBE": 896.0}, {"member": "MoSi2: H bound to a vacancy on the Mo site", "note": "Defects add very much in this crystal, as they do in semimetals. The value is only the slope at vanishing concentration, with the pure, cold crystal's Fermi level. A whole at.% would shift and blur the bands, and may add far less, as it may at room temperature.", "r²SCAN": 72.9, "PBEsol": 81.3, "RPBE": 78.8, "LAK": 64.4}, {"member": "MoSi2: H bound to a vacancy on the Si site", "note": "Defects add very much in this crystal, as they do in semimetals. The value is only the slope at vanishing concentration, with the pure, cold crystal's Fermi level. A whole at.% would shift and blur the bands, and may add far less, as it may at room temperature. The small cell's value is 62% higher, so the large one's may not have converged. Its r²SCAN energy of formation is about 0.3 eV lower than in the small cell, and so may not have converged. In r²SCAN, PBEsol, RPBE and LAK the program warns that the defect's disturbance fills the supercell.", "r²SCAN": 159.0, "PBEsol": 120.0, "RPBE": 134.0, "LAK": 219.0}, {"member": "Al3Nb: H bound to a vacancy on the Al site 2b", "note": "Its final runs have a smearing of 0.03 eV, in place of our usual 0.1, unless this note says otherwise. Defects add very much in this crystal, as they do in semimetals. The value is only the slope at vanishing concentration, with the pure, cold crystal's Fermi level. A whole at.% would shift and blur the bands, and may add far less, as it may at room temperature. The small cell's value is 23% higher, so the large one's may not have converged.", "r²SCAN": 88.0, "PBEsol": 70.2, "RPBE": 74.0, "LAK": 105.0}, {"member": "Al3Nb: H bound to a vacancy on the Al site 4d", "note": "Its final runs have a smearing of 0.03 eV, in place of our usual 0.1, unless this note says otherwise. Defects add very much in this crystal, as they do in semimetals. The value is only the slope at vanishing concentration, with the pure, cold crystal's Fermi level. A whole at.% would shift and blur the bands, and may add far less, as it may at room temperature. The small cell's value is 17% higher, so the large one's may not have converged. Another form lies within 0.04 eV, and may be the real one.", "r²SCAN": 85.5, "PBEsol": 69.6, "RPBE": 68.8, "LAK": 94.3}, {"member": "Al3Nb: H bound to a vacancy on the Nb site", "note": "Its final runs have a smearing of 0.03 eV, in place of our usual 0.1, unless this note says otherwise. Defects add very much in this crystal, as they do in semimetals. The value is only the slope at vanishing concentration, with the pure, cold crystal's Fermi level. A whole at.% would shift and blur the bands, and may add far less, as it may at room temperature. The small cell's value is 22% higher, so the large one's may not have converged. Its r²SCAN energy of formation is about 0.3 eV lower than in the small cell, and so may not have converged.", "r²SCAN": 77.5, "PBEsol": 68.7, "RPBE": 73.8, "LAK": 93.4}, {"member": "RhSi: H bound to a vacancy on the Rh site", "note": "Defects add very much in this crystal, as they do in semimetals. The value is only the slope at vanishing concentration, with the pure, cold crystal's Fermi level. A whole at.% would shift and blur the bands, and may add far less, as it may at room temperature.", "r²SCAN": 152.0, "PBEsol": 152.0, "RPBE": 157.0, "LAK": 156.0}, {"member": "RhSi: H bound to a vacancy on the Si site", "note": "Defects add very much in this crystal, as they do in semimetals. The value is only the slope at vanishing concentration, with the pure, cold crystal's Fermi level. A whole at.% would shift and blur the bands, and may add far less, as it may at room temperature. In r²SCAN, PBEsol, RPBE and LAK the program warns that the defect's disturbance fills the supercell.", "r²SCAN": 198.0, "PBEsol": 191.0, "RPBE": 204.0, "LAK": 210.0}, {"member": "TiSi: H bound to a vacancy on the Si site", "note": "Defects add very much in this crystal, as they do in semimetals. The value is only the slope at vanishing concentration, with the pure, cold crystal's Fermi level. A whole at.% would shift and blur the bands, and may add far less, as it may at room temperature. The small cell's value is 18% higher, so the large one's may not have converged.", "r²SCAN": 74.3, "PBEsol": 66.2, "RPBE": 70.1, "LAK": 74.4}, {"member": "TiSi: H bound to a vacancy on the Ti site", "note": "Defects add very much in this crystal, as they do in semimetals. The value is only the slope at vanishing concentration, with the pure, cold crystal's Fermi level. A whole at.% would shift and blur the bands, and may add far less, as it may at room temperature.", "r²SCAN": 97.9, "PBEsol": 91.3, "RPBE": 94.4, "LAK": 101.0}, {"member": "VSi2: H bound to a vacancy on the Si site", "note": "Defects add very much in this crystal, as they do in semimetals. The value is only the slope at vanishing concentration, with the pure, cold crystal's Fermi level. A whole at.% would shift and blur the bands, and may add far less, as it may at room temperature. ", "r²SCAN": 40.1, "PBEsol": 34.4, "RPBE": 35.9, "LAK": 45.3}, {"member": "VSi2: H bound to a vacancy on the V site", "note": "Defects add very much in this crystal, as they do in semimetals. The value is only the slope at vanishing concentration, with the pure, cold crystal's Fermi level. A whole at.% would shift and blur the bands, and may add far less, as it may at room temperature.", "r²SCAN": 68.0, "PBEsol": 60.6, "RPBE": 63.5, "LAK": 72.5}, {"member": "WSi2: H bound to a vacancy on the Si site", "note": "Defects add very much in this crystal, as they do in semimetals. The value is only the slope at vanishing concentration, with the pure, cold crystal's Fermi level. A whole at.% would shift and blur the bands, and may add far less, as it may at room temperature. The small cell's value is 59% higher, so the large one's may not have converged. In r²SCAN, PBEsol, RPBE and LAK the program warns that the defect's disturbance fills the supercell.", "r²SCAN": 97.3, "PBEsol": 81.8, "RPBE": 87.3, "LAK": 108.0}, {"member": "WSi2: H bound to a vacancy on the W site", "note": "Defects add very much in this crystal, as they do in semimetals. The value is only the slope at vanishing concentration, with the pure, cold crystal's Fermi level. A whole at.% would shift and blur the bands, and may add far less, as it may at room temperature. Spin–orbit coupling, which these values lack, raises the small cell's by 16%.", "r²SCAN": 60.0, "PBEsol": 63.7, "RPBE": 61.5, "LAK": 56.8}], "agreement": {"margin": 0.1, "PBEsol against r²SCAN": {"on_each_member's_sign": {"agree": 15, "disagree": 0}, "on_each_pair's_order": {"agree": 99, "disagree": 6}, "mean_difference": 14.2, "mean_absolute_difference_as_percent_of_the_mean_size": 26.1, "mean_absolute_difference_in_changes_between_members_as_percent_of_their_mean_size": 53.6}, "RPBE against r²SCAN": {"on_each_member's_sign": {"agree": 15, "disagree": 0}, "on_each_pair's_order": {"agree": 98, "disagree": 7}, "mean_difference": 18.6, "mean_absolute_difference_as_percent_of_the_mean_size": 25.5, "mean_absolute_difference_in_changes_between_members_as_percent_of_their_mean_size": 55.4}, "LAK against r²SCAN": {"on_each_member's_sign": {"agree": 14, "disagree": 0}, "on_each_pair's_order": {"agree": 87, "disagree": 4}, "mean_difference": 12.5, "mean_absolute_difference_as_percent_of_the_mean_size": 12.3, "mean_absolute_difference_in_changes_between_members_as_percent_of_their_mean_size": 24.4}}}]}